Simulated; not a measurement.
{"formula": "CuAu8Zn2", "space_group": "C2/m", "property": "orbital make-up of the electronic states", "method": {"name": "r²SCAN, with Löwdin's projections of the states", "program": "our DFT code", "known_error": "In our tests on 61 crystals, our DFT code and VASP agreed within 0.05 eV on a centre and 1 point on a share nine times in ten, but another choice of orbitals often changes a share by 10 to 60% of itself, and typically moves a centre by 0.1 eV, or by 0.3 for an early metal's d and 0.7 for a metal's p."}, "notes": ["Our DFT code projects the states on free atoms' orbitals, made orthogonal by Löwdin's method, and our own script averages over energy, so counts and shares are approximate.", "A shell's centre is the mean energy of the middle 80% of its filled states, over all its element's atoms, and its marks are the means around their 10% and 90% points. Its count includes its share of the bonds, so a formally empty shell has one too.", "In our tests against measurement (in arXiv:1505.05245 and arXiv:2007.11150), r²SCAN put the d states of Zn and Cd 1.6 to 3.2 eV too high.", "Energies are from the Fermi level, and states are counted down to −12 eV, or −17 for Zn 3d. A shell may have gaps between its marks, so its centre is a mean and needn't be a level. Weight in a distant band can pull a mark far out, and the centre too.", "Densities of states are of both spins, and are converged to about 5%, except beside narrow peaks and in dips. Those at the Fermi level are averaged over about 0.1 eV, so beside a steep edge they take in its tail.", "These states are calculated without spin–orbit coupling, which would split Au 5d."], "caution": "Some of these results are doubtful; see the notes after them.", "structure": {"cell": {"a": 14.237, "b": 4.14, "c": 6.477, "beta": 109.08}, "sites": [["Cu", "2a", 0, 0, 0], ["Au", "4i", 0.1005, 0, 0.4517], ["Au", "4i", 0.1763, 0, 0.9231], ["Au", "4i", 0.3538, 0, 0.7966], ["Au", "4i", 0.4577, 0, 0.266], ["Zn", "4i", 0.2808, 0, 0.3517]], "relaxed_in": "r²SCAN", "starting_structure": "a calculated one from the Alexandria database"}, "values": {"filled_shells": {"Cu 3d": {"electrons_per_atom": 9.8, "centre_eV": -2.26, "lower_mark_eV": -4.0, "upper_mark_eV": -1.7}, "Au 5d": {"electrons_per_atom": 9.8, "centre_eV": -4.63, "lower_mark_eV": -6.6, "upper_mark_eV": -2.7}, "Zn 3d": {"electrons_per_atom": 10.0, "centre_eV": -7.77, "lower_mark_eV": -8.1, "upper_mark_eV": -6.6}}, "states_at_the_fermi_level_per_eV_per_atom": 0.26, "mean_states_per_eV_per_atom_in_ranges_from_the_fermi_level": {"−1.5 to 0 eV": 0.3, "−0.3 to 0 eV": 0.28, "0 to 0.3 eV": 0.26, "0 to 1.5 eV": 0.25}, "shares_at_the_fermi_level_percent": {"Au 5d": 20, "Cu 3d": 4, "the rest": 75}, "states_at_the_fermi_level_per_eV_per_atom_of_its_element": {"Cu 3d": 0.12, "Au 5d": 0.071, "Zn 3d": 0.005}}, "ground_state": {"method": "r²SCAN", "program": "our DFT code", "energy_above_hull_meV_per_atom": 21, "magnetic_order": "none"}, "notes_on_the_results": {"notes": ["Within 1.5 eV of the Fermi level the density of states, per eV and atom and averaged over about 0.1 eV, is highest (0.34) at the lower end of that range. Within 1.5 eV of the Fermi level it is lowest (0.23) at +0.80 eV.", "The rest of the states lies in shells that aren't named, such as most elements' outer s, or in no orbital, as between the atoms. At the Fermi level it is so large that the named shells are a poor description. Most metals' empty p shells aren't projected on, so their neighbours' counts and shares take in part of that weight."]}, "run_times": {"this_property": ["Our DFT code, r²SCAN single point with density of states (11 atoms, 486 k-points, 3,179-point k-mesh for the density of states): 1.9 min on 16 vCPUs (AMD EPYC)."]}}